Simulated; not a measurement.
{"formula": "La2AuAl", "space_group": "P4/mmm", "property": "Mössbauer parameters", "of": {"nucleus": "197Au"}, "method": {"name": "r²SCAN", "program": "dft", "known_error": "Those of linear gold(I) were 11 to 38% too small, and those of square-planar gold(III) up to 1.9 mm/s off, most of all where the measured one is near zero."}, "notes": ["Spin–orbit coupling is left out, which can move the gradients at and beside Au. In our tests it moved some heavy elements' by next to nothing, and Bi's in Bi₂Se₃ by over half.", "The line was fitted to shifts from −1.47 to +2.45 mm/s, so one outside that range may be further off."], "values": {"sites": {"Au": {"isomer_shift_mm_per_s": null, "quadrupole_splitting_mm_per_s": -0.07, "Vzz_1e21_V_per_m2": -0.71, "asymmetry": 0, "Vzz_axis": "along c"}}}, "structure": {"cell": {"a": 3.716, "c": 7.921}, "sites": [["La", "2g", 0, 0, 0.2446], ["Au", "1c", 0.5, 0.5, 0], ["Al", "1d", 0.5, 0.5, 0.5]], "relaxed_in": "r²SCAN", "starting_structure": "a calculated one from the Alexandria database"}, "ground_state": {"method": "r²SCAN", "program": "dft", "energy_above_hull_meV_per_atom": 80, "magnetic_order": "none"}, "notes_on_the_results": {"notes": ["The parameters are for atoms at rest. Velocities are for the γ ray of 77.3 keV. The splitting has the sign of eQVzz, for the ground level's tabulated quadrupole moment Q of +547 mb (Stone, IAEA, INDC(NDS)-0833, 2021).", "At Au the isomer shift comes out as +6.80 mm/s.", "At Au, a coarser mesh of k-points changes the quadrupole splitting by 0.01 mm/s.", "By Löwdin's projections in the DFT code, Au's d orbitals hold 9.61 electrons, and dxy + dx²−y² − (dxz + dyz)/2 − dz² is −0.01, with z along the axis of Vzz. These counts move charge from anions to cations, so they compare only between sites with like neighbours, and to about 0.03 electron. A positive imbalance makes Vzz more positive, but uneven p orbitals, which aren't counted, often outweigh it.", "The isomer shift is against a source in Pt, from the density at the nucleus by a straight line that is fitted to the measured shifts of 12 sites. It misses those by nearly a fifth of their range, so the shift isn't given as a value."]}, "run_times": {"this_property": ["r²SCAN single point with electric field gradients (4 atoms, 8,820 k-points): 2.2 min on 4 vCPUs (Intel Xeon).", "r²SCAN single point with electric field gradients on a coarser k-mesh as a check (4 atoms, 3,388 k-points): 24 s on 4 vCPUs (Intel Xeon).", "r²SCAN single point (4 atoms, 1,960 k-points): 18 s on 4 vCPUs (AMD EPYC).", "Together these used 12 vCPU-minutes."]}}